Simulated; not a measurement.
{"formula": "Ba3SrMo4O16", "space_group": "P1", "property": "Bader charges", "method": {"name": "r²SCAN, with Bader's analysis of the density", "program": "our DFT code", "known_error": "In our tests on over 100 crystals, our DFT code's and VASP's mean charges of an element differed by 0.01 e in the median, and by about 0.3 e at most, in perchlorates, where our DFT code's match a calculation with all the electrons."}, "notes": ["A Bader charge is not an oxidation state: in a salt it's usually smaller, and in an alloy it also counts how the atoms share the space.", "Our own script averages the atoms' charges, and gives any maximum of the density on a bond between two like atoms of a non-metal or metalloid to those atoms.", "The remaining notes are on the crystal's structure and ground state.", "In a wide-gap oxide of Ti, V, Nb, Ta, Mo or W, the gap in r²SCAN is typically 0 to 15% below the measured edge of absorption, by our tests."], "structure": {"cell": {"a": 5.561, "b": 7.418, "c": 10.814, "alpha": 72.61, "beta": 75.07, "gamma": 68}, "sites": [["Ba", "1a", 0, 0, 0], ["Ba", "1a", 0.0032, 0.5022, 0.4957], ["Ba", "1a", 0.7504, 0.6244, 0.8725], ["Sr", "1a", 0.7507, 0.1268, 0.3742], ["Mo", "1a", 0.2505, 0.3705, 0.1279], ["Mo", "1a", 0.2509, 0.8815, 0.6182], ["Mo", "1a", 0.5009, 0.755, 0.2526], ["Mo", "1a", 0.5023, 0.2474, 0.743], ["O", "1a", 0.0366, 0.1095, 0.5401], ["O", "1a", 0.0513, 0.6073, 0.0522], ["O", "1a", 0.081, 0.1981, 0.1547], ["O", "1a", 0.1098, 0.6926, 0.6445], ["O", "1a", 0.1848, 0.8163, 0.3503], ["O", "1a", 0.19, 0.3037, 0.8444], ["O", "1a", 0.2941, 0.8854, 0.774], ["O", "1a", 0.3152, 0.3676, 0.2806], ["O", "1a", 0.461, 0.7572, 0.0948], ["O", "1a", 0.4605, 0.2431, 0.5867], ["O", "1a", 0.5539, 0.3141, 0.0201], ["O", "1a", 0.5649, 0.8333, 0.5175], ["O", "1a", 0.6545, 0.4285, 0.7215], ["O", "1a", 0.6596, 0.9318, 0.2333], ["O", "1a", 0.6961, 0.5156, 0.3288], ["O", "1a", 0.7055, 0.0152, 0.8218]], "relaxed_in": "r²SCAN", "starting_structure": "a calculated one from the Materials Project"}, "values": {"mean_charges_e": {"Ba": 1.69, "Sr": 1.71, "Mo": 2.73, "O": -1.1}, "mean_basin_volumes_Å3": {"Ba": 23.6, "Sr": 17.2, "Mo": 10.4, "O": 16.2}}, "ground_state": {"method": "r²SCAN", "program": "our DFT code", "energy_above_hull_meV_per_atom": 5, "magnetic_order": "none"}, "run_times": {"this_property": ["Our DFT code, r²SCAN single point with Bader charges (24 atoms, 105 k-points): 24 s on 16 vCPUs (AMD EPYC)."]}}